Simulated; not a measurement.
{"formula": "Ir2MnGa", "space_group": "Fm-3m", "property": "magnetic ground state among collinear orders", "method": {"name": "r²SCAN", "program": "dft", "known_error": "On metals of V to Ni other than oxides and halides in our tests, it told rightly whether a magnet has a net moment or is an antiferromagnet in 82 of 96, made strong magnets' net moments 14% too large on average, and gave moments to 13 of 22 that have no magnetic order."}, "notes": ["The moments are spins alone, and a site's is that within a sphere whose radius is about 0.4 of its atom's shortest bond.", "The values with spin–orbit coupling rest on a further run, with no atom moved and the spins started along c. All the others leave it out.", "r²SCAN can give a metal moments that are too large, or that the real one lacks, and can choose the wrong order."], "caution": "Some of these results are doubtful; see the notes after them.", "values": {"magnetic_order": "antiferromagnetic", "kind_of_order_is_decided_in_this_method": true, "net_moment_μB_per_formula_unit": 0.0, "site_moments_μB": {"Ir": [0.12, -0.12], "Mn": [3.78, -3.78]}, "with_spin_orbit": {"sizes_of_spin_moments_μB": {"Mn": 3.76}}, "without_it_on_the_same_k_points": {"sizes_of_spin_moments_μB": {"Mn": 3.78}}, "list_of_orders": [{"order": "the ground state's order (spins opposed in half of the Mn–Mn pairs at 4.28 Å and all at 6.05 Å)", "energy_meV_per_magnetic_atom": -24}, {"order": "parallel spins", "energy_meV_per_magnetic_atom": 0}, {"order": "spins opposed in 2/3 of the Mn–Mn pairs at 4.28 Å and none at 6.05 Å", "energy_meV_per_magnetic_atom": 44}, {"order": "spins opposed in 2/3 of the Mn–Mn pairs at 4.28 Å and 1/3 at 6.05 Å", "energy_meV_per_magnetic_atom": 50}]}, "structure": {"cell": {"a": 6.053}, "sites": [["Ir", "8c", 0.25, 0.25, 0.25], ["Mn", "4a", 0, 0, 0], ["Ga", "4b", 0.5, 0.5, 0.5]], "relaxed_in": "r²SCAN", "starting_structure": "a calculated one from the Materials Cloud three-dimensional crystals database, as copied in the data set Massive Atomic Diversity"}, "ground_state": {"method": "r²SCAN", "program": "dft", "energy_above_hull_meV_per_atom": 0}, "notes_on_the_results": {"notes": ["By their coarse meshes of k-points, the list's energies can be several meV off.", "Spins are opposed in half of the Mn–Mn pairs at 4.28 Å and in all at 6.05 Å. The spins form alternating (111) layers, 3.5 Å apart.", "This is the lowest state found from four collinear starts. The list's distances and energies, per Mn, are from rougher runs with fewer k-points, on the structure relaxed from parallel spins. With the two compared states relaxed and with the full k-points, this state lies 19.1 meV per Mn below parallel spins.", "In its magnetic order, a distortion shifts atoms by up to 0.01 Å, which is averaged out in the structure that is given."]}}